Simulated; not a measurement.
{"formula": "CuAu3", "space_group": "Pm-3m", "property": "optical response and colour of a metal", "method": {"name": "r²SCAN", "program": "dft", "known_error": "In our tests on 21 metals, its reflectance near 633 nm missed the measured one by 4 percentage points in the median, but by 19 to 28 in copper, TiN and AuAl₂, and in an earlier test by 38 in VN."}, "notes": ["The spectrum is that of independent particles, without local fields or spin–orbit coupling. The free electrons' damping isn't calculated, but taken as 0.1 eV. The transitions between bands are smeared by 0.1 eV, and their lifetimes, which would smooth peaks and dips, are left out.", "A reflectance is a flat surface's at normal incidence, and the colour is that of its mirror reflection in daylight. They and ε are means over polarisations. The film is free-standing and has that mean ε, and the sunlight is AM1.5G. The sphere is far smaller than the wavelength, and a value for a range is a mean over photon energy.", "r²SCAN puts the filled d bands of Cu and Au too high, so any transitions from them begin too low, in a true metal by some tenths of an eV.", "The lowest plasmon is taken as the first energy at which ε₁ rises through zero with an ε₂ under 2, or under 5 if that zero is sharp.", "The remaining notes are on the crystal's structure and ground state.", "A real form can lie above another if it is made at high pressure or temperature. DFT can also misrank two forms, as r²SCAN puts rutile above anatase, and hcp Co above bcc."], "caution": "The crystal's structure or ground state is in some doubt; see the notes after the results.", "structure": {"cell": {"a": 4.01}, "sites": [["Cu", "1a", 0, 0, 0], ["Au", "3c", 0, 0.5, 0.5]], "relaxed_in": "r²SCAN", "starting_structure": "a measured one from the Crystallography Open Database"}, "values": {"unscreened_plasma_energy_of_free_electrons_eV": 7.46, "lowest_plasmon_eV": null, "interband_onset_eV": null, "reflectance_percent": {"450 nm": 43, "550 nm": 58, "633 nm": 75, "650 nm": 78}, "permittivity_at_633_nm": {"ε1": -9.4, "ε2": 5.5}, "interband_ε2": {"0.5 eV": 117, "0.75 eV": 26, "1 eV": 9.7, "1.25 eV": 4.3, "1.5 eV": 2.1, "2 eV": 5.0, "3 eV": 9.2, "5 eV": 4.8}, "plasmonic_quality_−ε1/ε2_at_633_nm": 1.7, "colour_CIELAB": {"L*": 82, "a*": 7, "b*": 16, "C*": 18}, "sunlight_absorbed_by_an_opaque_piece_percent": 22, "daylight_through_a_10_nm_film_percent": 49, "absorption_of_a_small_sphere_in_water_um2_per_um3": {"400 to 700 nm": 29, "700 to 1350 nm": 1.1}, "mean_interband_ε2_from_800_to_2500_nm": 20}, "ground_state": {"method": "r²SCAN", "program": "dft", "energy_above_hull_meV_per_atom": 13, "magnetic_order": "none"}, "notes_on_the_results": {"notes": ["The mean ε₁ first rises through zero at 5.60 eV, but with an ε₂ of 4.4 that is too damped to count as a plasmon. With such a loss a zero counts only if its width is under a fifth of its energy, and this one's is more than that energy. The mean ε has no plasmon up to 20 eV.", "Up to 8 eV, the mean ε₂ of the transitions between bands has a local peak of 9.2 at 3.0 eV. It is already over 1 at 0.3 eV, the lowest energy that is looked at, so no onset is given.", "Between 0.5 and 5 eV, a small sphere of it in water absorbs with its most prominent peak at 2.45 eV, where its cross-section for each volume is 38 μm² per μm³ and ε is −3.3 + 6.8i. By 5 eV that cross-section has risen further, to 80. The sphere's plasmon needs ε₁ near −3.5 and a small ε₂.", "The remaining notes are on the crystal's structure and ground state.", "Another structure of this formula, one from Alexandria in space group P4/mmm, lies 10 meV per atom below the crystal."]}, "run_times": {"this_property": ["r²SCAN single point with independent-particle optics (4 atoms, 11×11×11 k-mesh, 21 empty bands): 5.0 min on 4 vCPUs (Intel Xeon)."]}}